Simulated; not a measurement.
{"formula": "Ba2MgGa2P4", "space_group": "C2/m", "property": "point defect", "of": {"defect": "interstitial H"}, "method": {"name": "HSE06 supercell at one k-point, with the atoms held where r²SCAN left them after a search in PBEsol, and corrected for its size", "program": "VASP 6.6.1, with our DFT code for the band gap and the permittivities, and pydefect 0.10.1 for the correction", "known_error": "Hydrogen's levels were 0.09 eV from measured ones on average in eight semiconductors."}, "notes": ["Charges from +1 to −1 were calculated, in a supercell of 54 atoms whose images lie 10.6 Å apart. There, at one mean-value k-point, away from Γ, VASP relaxed twelve defect structures with PBEsol, and then, with r²SCAN, the best at each charge that the defect held. A relaxation stops, often at its first step in the second functional, once it is predicted to gain under 4 meV more in the first or 8 meV in the second, and that gain is counted. One that runs out of steps may have up to 50 meV left. The size correction (after Kumagai and Oba) uses a static permittivity of 18 to 36 by axis.", "Only its likeliest places were calculated, so a lower one may have been missed. Only the nearest neighbours are listed, so longer bonds may be left out."], "caution": "Some of these results are doubtful; see the notes after them.", "structure": {"cell": {"a": 15.57, "b": 3.944, "c": 7.37, "beta": 108.85}, "sites": [["Ba", "4i", 0.1223, 0, 0.5443], ["Mg", "2a", 0, 0, 0], ["Ga", "4i", 0.3335, 0, 0.0152], ["P", "4i", 0.214, 0, 0.1839], ["P", "4i", 0.4794, 0, 0.2307]], "relaxed_in": "r²SCAN", "starting_structure": "a calculated one from the Alexandria database"}, "values": {"host_band_gap_eV": 0.91, "stable_charges": [1, -1], "further_charges_may_be_stable": true, "transition_levels": [{"charges": "+1/-1", "above_valence_band_eV": 0.9, "below_conduction_band_eV": 0.01}]}, "ground_state": {"method": "r²SCAN", "program": "our DFT code", "energy_above_hull_meV_per_atom": 72, "magnetic_order": "none"}, "notes_on_the_results": {"notes": ["VASP then ran HSE06 on two of the defect's structures and on the perfect cell, with the atoms held. Those are the states that were stable in r²SCAN or might become so, and the hybrid hasn't tested any other charge. The valence-band top is the perfect cell's highest level, moved by r²SCAN's step from its k-point to the true top, and the gap of 0.9 eV is HSE06's by our DFT code.", "As the Fermi level rises through the gap, the defect's charge goes from +1 to −1. (+1/−1) lies 0.90 eV above the valence-band top and 0.01 eV below the conduction-band bottom. It takes more than one electron at once, but there the charge 0 lies 0.00 eV higher by a hydrogen-like estimate, so near that a negative U isn't shown.", "Counting from the valence-band top, the study from r²SCAN's energies, in the same gap, has (+1/−1) at 0.89 eV.", "At a charge of +1, it has 1 P at 1.46 Å. At a charge of −1, it has 3 Ba at 2.43 to 2.46 Å and 3 P at 2.86 Å.", "The level (+1/−1) lies so near the conduction-band bottom that the charge −1 may not be stable.", "The remaining notes are on the crystal's structure and ground state.", "At its size, the gap in r²SCAN is typically 20 to 40% too narrow, by our tests, and can be under half the real one."]}, "run_times": {"this_property": ["Our DFT code, r²SCAN single point (9 atoms, 48 k-points): 11 s on 4 vCPUs (AMD EPYC).", "Our DFT code, HSE06 single point with band energies (9 atoms, 80 k-points, bands at 5 k-points): 2.4 min on 16 vCPUs (AMD EPYC).", "Our DFT code, r²SCAN single point with band energies (9 atoms, 96 k-points, bands at 4 k-points): 13 s on 4 vCPUs (AMD EPYC).", "Our DFT code, r²SCAN DFPT Γ-point phonons, permittivity and Born charges with their ground state (9 atoms, 135 k-points, 450-point k-mesh for the density and further k-points of its own for the field's response): 72 s on 16 vCPUs (AMD EPYC).", "pydefect, finite-size charge corrections, 14 runs: 2 to 3 s each on 4 vCPUs (AMD EPYC), summing to 36 s.", "Its runs, timed or not, include those on the perfect crystal, and the semilocal search for the defect's structures."]}}